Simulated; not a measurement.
{"formula": "Ba2NiRh", "space_group": "R3m", "property": "electric field gradients and quadrupole couplings", "method": {"name": "r²SCAN+rVV10", "program": "our DFT code", "known_error": "In our tests on 74 crystals, none a known magnet or with a U, 83 quadrupole couplings lay typically 10% from the measured ones, but small ones can be far off, and in four salts with nearly degenerate d orbitals Fe's Mössbauer splittings were mostly 1.6 to 3 times too large."}, "notes": ["The gradients are for atoms at rest. Vzz is the tensor's principal value of largest size. A coupling is the size of eQVzz/h, for the isotope's tabulated quadrupole moment Q (Stone, IAEA, INDC(NDS)-0833, 2021). A site's number counts its element's sites in the structure's order.", "The gradient at Ni is less sure than the known error says. In our repeats of gradients over 0.3 × 10²¹ V/m² that passed our other checks, our DFT code's and VASP's sizes differed by over a quarter at 17 of 48 sites of Ni and 12 of 44 of Ir, against 4% of all others.", "The gradients are those of the magnetic state, whose order, uneven filling of the orbitals or slight distortion can give a site a gradient or an asymmetry that the structure's symmetry forbids. Where it makes a site's atoms differ, the largest is given. An NQR line leaves out the hyperfine field of that order, which would split it."], "caution": "Some of these results are doubtful; see the notes after them.", "structure": {"cell": {"a": 4.261, "c": 25.181}, "sites": [["Ba", "3a", 0, 0, 0], ["Ba", "3a", 0, 0, 0.1621], ["Ni", "3a", 0, 0, 0.4142], ["Rh", "3a", 0, 0, 0.7478]], "relaxed_in": "r²SCAN+rVV10", "starting_structure": "a calculated one from the Open Quantum Materials Database"}, "values": {"sites": {"Ba1": {"Vzz_1e21_V_per_m2": -4.54, "asymmetry": 0.0, "Vzz_axis": "along c", "isotope": "137Ba", "quadrupole_coupling_size_MHz": 25.9, "highest_NQR_line_MHz": 13.0}, "Ba2": {"Vzz_1e21_V_per_m2": -4.61, "asymmetry": 0.0, "Vzz_axis": "along c", "isotope": "137Ba", "quadrupole_coupling_size_MHz": 26.3, "highest_NQR_line_MHz": 13.2}, "Ni": {"Vzz_1e21_V_per_m2": -4.42, "asymmetry": 0.0, "isotope": "61Ni", "quadrupole_coupling_size_MHz": 17.3, "highest_NQR_line_MHz": 8.66}, "Rh": {"Vzz_1e21_V_per_m2": 0.78, "asymmetry": 0.0}}}, "ground_state": {"method": "r²SCAN+rVV10", "program": "our DFT code", "energy_above_hull_meV_per_atom": 0, "magnetic_order": "ferromagnetic", "kind_of_order_is_decided_in_this_method": false}, "notes_on_the_results": {"notes": ["At Ni and Rh, a coarser mesh of k-points may change the gradient by up to a quarter, or by 0.04 × 10²¹ V/m² where it is small.", "The remaining notes are on the crystal's structure and ground state.", "The magnetic order is undecided, since a rougher run with opposed spins, which are slight within the atomic spheres, ended near or below parallel spins and wasn't followed up. DFT often gives a metal weak moments that the real one lacks, so this one's may not be real."]}, "run_times": {"this_property": ["Our DFT code, r²SCAN+rVV10 single point with electric field gradients, 2 runs (4 atoms, spin-polarised): 65 s (3,200 k-points) and 3.7 min (8,788 k-points) on 16 vCPUs (AMD EPYC)."]}}